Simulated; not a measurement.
{"formula": "CrPSe3", "space_group": "P-1", "property": "magnetic ground state among collinear orders", "method": {"name": "r²SCAN+rVV10", "program": "dft", "known_error": "On insulators without a U in our tests, it told rightly whether a magnet has a net moment or is an antiferromagnet in 124 of 135, missed measured ordered moments by 0.4 μB on average, and gave an order to 9 of 22 that really have none. Its competing phases and elements may have used any of our builds. Put on one zero, their energies agreed within 0.13 meV per atom in nine of ten, but about one magnetic run in fifty ended in another state."}, "notes": ["The moments are spins alone, and a site's is that within a sphere whose radius is about 0.4 of its atom's shortest bond.", "A label such as Cr1 counts that element's sites, in the structure's order.", "Without a U, the gap in r²SCAN+rVV10 of a compound with moments on an open d shell can be several times too narrow."], "caution": "Some of these results are doubtful; see the notes after them.", "structure": {"cell": {"a": 6.213, "b": 7.341, "c": 9.872, "alpha": 80, "beta": 89.11, "gamma": 88.53}, "sites": [["Cr", "2i", 0.2427, 0.0675, 0.4084], ["Cr", "2i", 0.243, 0.4003, 0.0775], ["P", "2i", 0.2425, 0.9354, 0.8383], ["P", "2i", 0.2552, 0.6967, 0.7238], ["Se", "2i", 0.0724, 0.7132, 0.0333], ["Se", "2i", 0.0761, 0.1208, 0.6287], ["Se", "2i", 0.079, 0.3848, 0.3171], ["Se", "2i", 0.3791, 0.0629, 0.1615], ["Se", "2i", 0.4313, 0.4452, 0.8367], ["Se", "2i", 0.4319, 0.7617, 0.5208]], "relaxed_in": "r²SCAN+rVV10", "starting_structure": "a calculated one from the Open Quantum Materials Database"}, "values": {"magnetic_order": "ferromagnetic", "kind_of_order_is_decided_in_this_method": true, "net_moment_μB_per_formula_unit": 3.0, "magnetisation_T": 0.32, "site_moments_μB": {"Cr1": 2.86, "Cr2": 2.86, "P2": 0.03, "Se3": -0.07, "Se4": -0.05, "Se2": -0.06, "Se5": -0.05, "Se6": -0.05, "Se1": -0.06}, "list_of_orders_from_another_structure_or_filling": [{"order": "parallel spins", "energy_meV_per_magnetic_atom": 0}, {"order": "spins opposed in none of the Cr–Cr pairs at 3.65 Å, all at 6.26 Å and all at 7.29 Å", "energy_meV_per_magnetic_atom": 4.6}, {"order": "spins opposed in 1/3 of the Cr–Cr pairs at 3.65 Å, all at 6.26 Å and 2/3 at 7.29 Å", "energy_meV_per_magnetic_atom": 81}, {"order": "spins opposed in 2/3 of the Cr–Cr pairs at 3.65 Å, all at 6.26 Å and 1/3 at 7.29 Å", "energy_meV_per_magnetic_atom": 101}, {"order": "spins opposed in all of the Cr–Cr pairs at 3.65 Å, none at 6.26 Å and none at 7.29 Å", "energy_meV_per_magnetic_atom": 173}]}, "ground_state": {"method": "r²SCAN+rVV10", "program": "dft", "energy_above_hull_meV_per_atom": 24}, "notes_on_the_results": {"notes": ["By their coarse meshes of k-points, the list's energies can be several meV off.", "The runs in the list of orders had another structure, spin state or filling of the orbitals than the ground state, so their energies don't measure the coupling of its spins.", "The crystal's relaxation began in space group R-3 with 10 atoms in the primitive cell, and didn't keep that symmetry.", "This is the lowest state found from ten collinear starts. The list's distances and energies, per Cr, are from rougher runs with fewer k-points, on the structure to which parallel spins first relaxed. With the two compared states relaxed and with the full k-points, the best other state (spins opposed in 1/3 of the pairs at 3.65 Å, all at 6.26 Å and 2/3 at 7.29 Å) lies 18.6 meV per Cr higher. The best other state turns over less often than the simplest orders do, as with two layers up and two down, or unevenly, as with one spin in four. Against parallel spins, the lowest of the simplest lies at +101 meV per Cr in the rougher runs. The gap depends on the magnetic order: on the k-points of the final runs in r²SCAN+rVV10, an order with opposed spins at +18.6 meV per Cr has a gap about 0.5 eV wider than the given order's. The list leaves out further states, from +104 up.", "Parallel spins gain 229 meV per Cr by a distortion that changes the crystal's symmetry, to which an opposed order led.", "Another order, which lay 4.6 meV per Cr above parallel spins in the rougher runs, has no final run on this state's structure. So their lead may be smaller."]}}